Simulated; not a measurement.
{"formula": "Ba4Ni", "space_group": "Fdd2", "property": "relaxed structure and formation energy", "method": {"name": "r²SCAN", "program": "dft", "known_error": "On magnetic metals in our tests, it missed measured formation enthalpies by 0.08 eV per atom and volumes by 2% on average. Its competing phases and elements may have used any of our builds. Put on one zero, their energies agreed within 0.13 meV per atom in nine of ten, but about one magnetic run in fifty ended in another state."}, "notes": ["A learned potential took the relaxation's first steps, and DFT finished it. No distortion of lower symmetry was looked for, except any that an order of spins or orbitals brings, so the crystal may be unstable against one.", "The hull is built from a list of measured and predicted phases of these elements, in the same method. Most of those were relaxed by a learned potential and then loosely by DFT, which in a few left the potential's cell as it was.", "In our tests the cohesive energies of 22 transition metals missed by 0.4 eV per atom on average, and a compound carries its elements' errors in proportion.", "The states at the Fermi level are averaged over about 0.1 eV.", "A label such as Ba1 counts that element's sites, in the structure's order.", "The formation energy is relative to bcc Ba and ferromagnetic fcc Ni.", "r²SCAN can give a metal moments that are too large, or that the real one lacks, and can choose the wrong order."], "caution": "Some of these results are doubtful; see the notes after them.", "values": {"formation_energy_eV_per_atom": 0.025, "energy_above_hull_meV_per_atom": 31, "cohesive_energy_eV_per_atom": 2.53, "band_gap_eV": 0.0, "states_at_fermi_level_per_eV_per_atom": 0.79, "unenhanced_sommerfeld_coefficient_mJ_per_K2_per_mol_of_atoms": 1.87, "density_g_per_cm3": 3.86, "volume_Å3_per_atom": 52.37, "magnetic_order": "ferromagnetic", "kind_of_order_is_decided_in_this_method": false, "net_moment_μB_per_formula_unit": 0.14, "dimensions_of_bonding": 3, "is_polar": true, "nearest_neighbours_Å": {"Ba–Ni": 3.02}, "neighbours": {"Ba1": "1 Ni at 3.02 Å", "Ba2": "2 Ni at 3.14 and 3.18 Å (133° apart)", "Ni": "6 Ba (2 at 3.02, 2 at 3.14 and 2 at 3.18 Å) [octahedron]"}, "energy_above_that_mixture_meV_per_atom": 31}, "structure": {"cell": {"a": 14.879, "b": 15.287, "c": 9.21}, "sites": [["Ba", "16b", 0.1124, 0.0914, 0], ["Ba", "16b", 0.1111, 0.0951, 0.4767], ["Ni", "8a", 0, 0, 0.2269]], "relaxed_in": "r²SCAN", "before_relaxation": {"source": "a calculated one from the Alexandria database", "space_group": "Fdd2", "cell": {"a": 14.853, "b": 15.399, "c": 9.084}, "sites": [["Ba", "16b", 0.1158, 0.0855, 0], ["Ba", "16b", 0.1163, 0.0901, 0.4836], ["Ni", "8a", 0, 0, 0.2352]]}}, "notes_on_the_results": {"notes": ["Another structure of this formula, one from our own calculations in space group Cmmm, lies 4 meV per atom below the crystal, which counts as a tie, and has nearly the same volume.", "The magnetic order is undecided, since no order with opposed spins was tried."]}, "run_times": {"relaxation_and_ground_state": ["The learned potential PET-OMat, first guess at the structure, which DFT may not use (10 atoms): 8 s on 4 vCPUs (Intel Xeon).", "r²SCAN single point, 4 runs (10 atoms): from 19 s (4×4×4 k-mesh, light settings) to 2.5 min (4×4×4 k-mesh, spin-polarised, light settings) on 4 vCPUs (Intel Xeon), summing to 5.6 min.", "r²SCAN relaxation, 5 runs (10 atoms): from 10 s (72 k-points, 2 steps) to 2.8 min (6×6×6 k-mesh, spin-polarised, 2 steps) on 16 vCPUs, summing to 4.6 min.", "r²SCAN single point with band energies (10 atoms, 6×6×6 k-mesh, bands at 95 k-points, spin-polarised): 61 s on 16 vCPUs (AMD EPYC).", "Together these used 1.9 vCPU-hours."]}}